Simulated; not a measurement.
{"formula": "Ni2CuZn", "space_group": "P4/mmm", "property": "orbital make-up of the electronic states", "method": {"name": "r²SCAN, with Löwdin's projections of the states", "program": "our DFT code", "known_error": "In our tests on 61 crystals, our DFT code and VASP agreed within 0.05 eV on a centre and 1 point on a share nine times in ten, but another choice of orbitals often changes a share by 10 to 60% of itself, and typically moves a centre by 0.1 eV, or by 0.3 for an early metal's d and 0.7 for a metal's p."}, "notes": ["Our DFT code projects the states on free atoms' orbitals, made orthogonal by Löwdin's method, and our own script averages over energy, so counts and shares are approximate.", "A shell's centre is the mean energy of the middle 80% of its filled states, over all its element's atoms, and its marks are the means around their 10% and 90% points. Its count includes its share of the bonds, so a formally empty shell has one too.", "In our tests against measurement (in arXiv:1505.05245 and arXiv:2007.11150), r²SCAN put the d states of Zn and Cd 1.6 to 3.2 eV too high.", "Energies are from the Fermi level, and states are counted down to −12 eV, or −17 for Zn 3d. A shell may have gaps between its marks, so its centre is a mean and needn't be a level. Weight in a distant band can pull a mark far out, and the centre too.", "Densities of states are of both spins, and are converged to about 5%, except beside narrow peaks and in dips. Those at the Fermi level are averaged over about 0.1 eV, so beside a steep edge they take in its tail.", "The rest of the states lies in shells that aren't named, such as most elements' outer s, or in no orbital, as between the atoms. Most metals' empty p shells aren't projected on, so their neighbours' counts and shares take in part of that weight."], "caution": "The crystal's structure or ground state is in some doubt; see the notes after the results.", "structure": {"cell": {"a": 3.978, "c": 2.829}, "sites": [["Ni", "2e", 0, 0.5, 0.5], ["Cu", "1a", 0, 0, 0], ["Zn", "1c", 0.5, 0.5, 0]], "relaxed_in": "r²SCAN", "starting_structure": "a calculated one from the Alexandria database"}, "values": {"filled_shells": {"Ni 3d": {"electrons_per_atom": 9.0, "centre_eV": -1.6, "lower_mark_eV": -3.6, "upper_mark_eV": -0.6}, "Cu 3d": {"electrons_per_atom": 9.8, "centre_eV": -2.87, "lower_mark_eV": -4.1, "upper_mark_eV": -1.1}, "Zn 3d": {"electrons_per_atom": 10.0, "centre_eV": -7.31, "lower_mark_eV": -7.6, "upper_mark_eV": -6.6}}, "states_at_the_fermi_level_per_eV_per_atom": 0.24, "mean_states_per_eV_per_atom_in_ranges_from_the_fermi_level": {"−1.5 to 0 eV": 2.11, "−0.3 to 0 eV": 0.3, "0 to 0.3 eV": 0.28, "0 to 1.5 eV": 0.36}, "shares_at_the_fermi_level_percent": {"Ni 3d": 57, "Cu 3d": 14, "Zn 3d": 1, "the rest": 29}, "states_at_the_fermi_level_per_eV_per_atom_of_its_element": {"Ni 3d": 0.28, "Cu 3d": 0.13, "Zn 3d": 0.008}}, "ground_state": {"method": "r²SCAN", "program": "our DFT code", "energy_above_hull_meV_per_atom": 28, "magnetic_order": "none"}, "notes_on_the_results": {"notes": ["Within 1.5 eV of the Fermi level the density of states, per eV and atom and averaged over about 0.1 eV, is highest (3.79) at −1.30 eV. It stays above half of that from −1.68 to −0.78 eV, which reaches beyond those 1.5 eV. Within 1.5 eV of the Fermi level it is lowest (0.24) at +0.10 eV.", "The remaining notes are on the crystal's structure and ground state.", "The crystal's relaxation began in space group Cmmm with 4 atoms in the primitive cell, and ended within 0.03 Å of the higher symmetry of space group P4/mmm.", "Another structure of this formula, one from the Materials Project in space group Fm-3m, lies 6 meV per atom below the crystal."]}, "run_times": {"this_property": ["Our DFT code, r²SCAN single point with density of states (4 atoms, 1,053 k-points, 6,647-point k-mesh for the density of states): 23 s on 4 vCPUs (Intel Xeon)."]}}